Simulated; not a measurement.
{"formula": "YSnSe", "space_group": "I4/mmm", "property": "plasma frequency and Fermi velocity", "method": {"name": "r²SCAN+rVV10", "program": "The DFT code and BoltzTraP2 26.3.1", "known_error": "In our tests on 28 metals, its plasma frequencies missed the measured ones by 13% in the median and were mostly too high, most of all in the magnets Fe and FeSn, at 1.7 and 2.6 times the measured."}, "notes": ["BoltzTraP2 interpolated the bands from 918 irreducible k-points. The sums over the Fermi surface are at 300 K, without spin–orbit coupling. The plasma frequency is Drude's, unscreened. All electrons are taken to have one mean free path λ, which isn't calculated. Correlations that make electrons heavier are left out."], "values": {"plasma_frequency_eV": 5.04, "rms_fermi_velocity_1e5_m_per_s": 8.07, "resistivity_times_mean_free_path_1e-16_ohm_m2": 19.1, "lowest_plasma_frequency_eV": 1.46, "highest_plasma_frequency_eV": 6.09, "resistivity_times_mean_free_path_along_best_axis_1e-16_ohm_m2": 13.5, "resistivity_times_mean_free_path_along_worst_axis_1e-16_ohm_m2": 105}, "structure": {"cell": {"a": 4.049, "c": 18.355}, "sites": [["Y", "4e", 0, 0, 0.1515], ["Sn", "4c", 0, 0.5, 0], ["Se", "4e", 0, 0, 0.3116]], "relaxed_in": "r²SCAN+rVV10", "starting_structure": "a calculated one from the Alexandria database"}, "ground_state": {"method": "r²SCAN+rVV10", "program": "dft", "energy_above_hull_meV_per_atom": 40, "magnetic_order": "none"}, "notes_on_the_results": {"notes": ["The plasma frequency is 6.09 eV in the ab plane and 1.46 along c, with a root mean square of 5.04. On their own k-mesh, these sums have 0.37 states per eV and atom at the Fermi level.", "The resistivity times λ is 13.5 × 10⁻¹⁶ Ω m² in the ab plane and 105 along c, with a harmonic mean of 19.1."]}, "run_times": {"this_property": ["r²SCAN+rVV10 single point with band energies (6 atoms, 400 k-points, bands at 60 k-points): 17 s on 4 vCPUs (Intel Xeon).", "r²SCAN+rVV10 single point with band energies, 6 runs (6 atoms, 400 k-points): from 5 s (bands at 157 k-points) to 20 s (bands at 918 k-points) on 16 vCPUs (Intel Xeon), summing to 77 s.", "BoltzTraP2, band interpolation and Boltzmann transport, 4 runs (6 atoms, 3 bands): from 5 s (335 irreducible k-points) to 8 s (918 irreducible k-points) on 4 vCPUs (AMD EPYC), summing to 26 s.", "Together these used 23 vCPU-minutes."]}}